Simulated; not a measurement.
{"formula": "PrMn2", "space_group": "P6_3/mmc", "property": "plasma frequency and Fermi velocity", "method": {"name": "r²SCAN", "program": "Our DFT code and BoltzTraP2 26.3.1", "known_error": "In our tests on 28 metals, its plasma frequencies missed the measured ones by 13% in the median and were mostly too high, most of all in the magnets Fe and FeSn, at 1.7 and 2.6 times the measured."}, "notes": ["BoltzTraP2 interpolated the bands from 2496 irreducible k-points. The sums over the Fermi surface are at 300 K, without spin–orbit coupling, averaged over magnetic domains. The plasma frequency is Drude's, unscreened. All electrons are taken to have one mean free path λ, which isn't calculated. Correlations that make electrons heavier are left out.", "These are the figures of the magnetic order that is given, and can change much with that order.", "The remaining notes are on the crystal's structure and ground state.", "Pr is calculated as trivalent, with its 4f electrons held in the core, so their moment and levels are left out. Its PAW file is pslibrary's, regenerated with an added f projector that was set by agreement with VASP.", "A non-collinear magnetic order, of which none was calculated, may be lower.", "r²SCAN can give a metal moments that are too large, or that the real one lacks, and can choose the wrong order.", "r²SCAN's large moments on Mn made several metals' volumes over 5% too large in our tests."], "caution": "The crystal's structure or ground state is in some doubt; see the notes after the results.", "structure": {"cell": {"a": 5.704, "c": 9.28}, "sites": [["Pr", "4f", "1/3", "2/3", 0.0646], ["Mn", "2a", 0, 0, 0], ["Mn", "6h", 0.8359, 0.6718, 0.25]], "relaxed_in": "r²SCAN", "starting_structure": "a calculated one from the Materials Project"}, "values": {"plasma_frequency_eV": 1.8, "rms_fermi_velocity_1e5_m_per_s": 2.11, "resistivity_times_mean_free_path_1e-16_ohm_m2": 34.1, "lowest_plasma_frequency_eV": 1.59, "highest_plasma_frequency_eV": 1.89, "resistivity_times_mean_free_path_along_best_axis_1e-16_ohm_m2": 31.1, "resistivity_times_mean_free_path_along_worst_axis_1e-16_ohm_m2": 42.1, "spin_polarisation_of_current_percent": -39}, "ground_state": {"method": "r²SCAN", "program": "our DFT code", "energy_above_hull_meV_per_atom": 38, "magnetic_order_without_4f_moments": "ferrimagnetic", "kind_of_order_is_decided_in_this_method": false}, "notes_on_the_results": {"notes": ["The plasma frequency is 1.89 eV in the ab plane and 1.59 along c, with a root mean square of 1.80.", "The resistivity times λ is 31.1 × 10⁻¹⁶ Ω m² in the ab plane and 42.1 along c, with a harmonic mean of 34.1.", "The mean plasma frequency is 0.99 eV for the majority spin and 1.50 eV for the minority spin, which add in squares. In these sums the two spins have 0.16 and 0.44 states per eV and atom, with root-mean-square velocities of 2.24 and 2.05 × 10⁵ m/s. With one relaxation time, the current's spin polarisation is 39%, in favour of the minority spin.", "The remaining notes are on the crystal's structure and ground state.", "In its magnetic order, a distortion strains the crystal by up to 1.5% and shifts atoms by up to 0.09 Å, which is averaged out in the structure that is given."]}, "run_times": {"this_property": ["Our DFT code, r²SCAN single point with band energies, 14 runs (12 atoms, 400 k-points, spin-polarised): from 43 s (bands at 65 k-points) to 2.5 min (bands at 320 k-points) on 16 vCPUs (AMD EPYC), summing to 27 min.", "BoltzTraP2, band interpolation and Boltzmann transport, 5 runs (12 atoms, 16 bands): from 6 s (65 irreducible k-points) to 54 s (2,496 irreducible k-points) on 4 vCPUs (AMD EPYC), summing to 85 s.", "Together these used 7.3 vCPU-hours."]}}